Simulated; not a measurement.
{"formula": "Ge2TeSe", "space_group": "R3m", "property": "relaxed structure and formation energy", "method": {"name": "r²SCAN+rVV10", "program": "dft", "known_error": "On layered crystals in our tests, it missed measured formation enthalpies by 0.08 eV per atom and volumes by 1.9% on average. Its competing phases and elements may have used one too. Put on one zero, their energies agreed within 0.13 meV per atom in nine of ten, but about one magnetic run in fifty ended in another state."}, "notes": ["A learned potential took the relaxation's first steps, and DFT finished it. No distortion of lower symmetry was looked for, except any that an order of spins or orbitals brings, so the crystal may be unstable against one.", "The values with spin–orbit coupling rest on a further run, with no atom moved. All the others leave it out.", "The hull is built from a list of measured and predicted phases of these elements, in the same method. Most of those were relaxed by a learned potential and then loosely by DFT, which in a few left the potential's cell as it was.", "A label such as Ge1 counts that element's sites, in the structure's order.", "The formation energy is relative to diamond Ge, trigonal Te and trigonal Se.", "With spin–orbit coupling a gap in r²SCAN+rVV10 is usually too narrow, so it needn't be nearer the real one than the gap without."], "caution": "Some of these results are doubtful; see the notes after them.", "structure": {"cell": {"a": 3.941, "c": 23.933}, "sites": [["Ge", "3a", 0, 0, 0], ["Ge", "3a", 0, 0, 0.17], ["Te", "3a", 0, 0, 0.5681], ["Se", "3a", 0, 0, 0.3864]], "relaxed_in": "r²SCAN+rVV10", "before_relaxation": {"source": "a calculated one from the Alexandria database", "space_group": "R3m", "cell": {"a": 4.006, "c": 23.907}, "sites": [["Ge", "3a", 0, 0, 0], ["Ge", "3a", 0, 0, 0.1686], ["Te", "3a", 0, 0, 0.5676], ["Se", "3a", 0, 0, 0.3871]]}}, "values": {"formation_energy_eV_per_atom": -0.07, "energy_above_hull_meV_per_atom": 85, "cohesive_energy_eV_per_atom": 3.4, "band_gap_eV": 0.26, "gap_is_direct": false, "least_direct_gap_eV": 1.17, "density_g_per_cm3": 5.44, "volume_Å3_per_atom": 26.82, "magnetic_order": "none", "formation_energy_with_spin_orbit_eV_per_atom": -0.066, "band_gap_with_spin_orbit_eV": 0.12, "least_direct_gap_with_spin_orbit_eV": 1.09, "dimensions_of_bonding": 2, "is_polar": true, "nearest_neighbours_Å": {"Ge–Se": 2.61, "Ge–Te": 2.75}, "neighbours": {"Ge1": "3 Se at 2.61 Å and 3 Te at 3.28 Å", "Ge2": "3 Te at 2.75 Å [GeTe₃ trigonal pyramid]", "Te": "6 Ge (3 at 2.75 and 3 at 3.28 Å)", "Se": "3 Ge at 2.61 Å"}, "shortest_distances_of_other_pairs_Å": {"Ge–Ge": 3.94}, "lowest_mixture_of_other_formulas": [{"formula": "GeSe", "space_group": "R-3m", "share_of_atoms": 0.5, "formation_energy_eV_per_atom": -0.242, "structure_is_from": "Alexandria"}, {"formula": "GeTe", "space_group": "R-3m", "share_of_atoms": 0.5, "formation_energy_eV_per_atom": -0.069, "structure_is_from": "Alexandria"}], "energy_above_that_mixture_meV_per_atom": 85}, "notes_on_the_results": {"notes": ["With a gap as narrow as this crystal's, r²SCAN+rVV10 can put the wrong valley lowest, as it does in Ge.", "Through its 3 Te and 3 Se, Ge1 shares edges with 9 Ge, and corners with 3 Ge (Ge–Te–Ge 168°). Through its 3 Te, Ge2 shares edges with 3 Ge, and corners with 9 Ge (Ge–Te–Ge 91 to 168°).", "The strongest bonds, judged by their lengths, form layers, and the shortest contact between those is Ge–Se at 3.61 Å.", "Another structure of this formula, one from the Materials Project in space group R-3m, whose strongest bonds, judged by their lengths, form a three-dimensional network, lies 11 meV per atom below the crystal. That structure has a formation energy of −0.081 eV per atom and 24.1 Å³ per atom, and is listed with 4 atoms in its primitive cell. On its own mesh of k-points, that structure's gap is 0.2 eV in r²SCAN+rVV10 (a full calculation, which looks between those k-points, may find it up to 1 eV narrower, or closed).", "The GeSe in the mixture lies 29 meV per atom below a measured form, which is in space group Pnma (COD 1528768).", "No moments survive from a start with parallel spins.", "The band gap is indirect, from a point near k = (0.04, 0.04, 0) to a point near k = (0.4, 0, 0.93). The least direct gap lies at a point near k = (0, 0.14, 1). Here k is in the reciprocal axes of the conventional cell.", "In r²SCAN+rVV10, a gap as narrow as this crystal's is often half the real one, or less."]}, "run_times": {"relaxation_and_ground_state": ["The learned potential PET-MAD, first guess at the structure, which DFT may not use (4 atoms): 9 s on 4 vCPUs (AMD EPYC).", "r²SCAN+rVV10 single point, 4 runs (4 atoms): from 3 s (128 k-points, light settings) to 5 s (100 k-points, spin-polarised) on 4 vCPUs (AMD EPYC), summing to 15 s.", "r²SCAN+rVV10 relaxation, 2 runs (4 atoms): 11 s (200 k-points, 9 steps) and 13 s (432 k-points, 7 steps) on 4 vCPUs (AMD EPYC).", "r²SCAN+rVV10 single point with band energies, 4 runs (4 atoms, 256 k-points): from 4 s (bands at 23 k-points) to 18 s (bands at 152 k-points) on 4 vCPUs (AMD EPYC), summing to 31 s.", "r²SCAN+rVV10+SOC single point with band energies (4 atoms, 128 k-points, bands at 12 k-points): 6 s on 4 vCPUs (AMD EPYC).", "r²SCAN+rVV10+SOC single point with band energies (4 atoms, 128 k-points, with a search for the band edges over many further k-points): 5 s on 16 vCPUs (AMD EPYC).", "Together these used 7.0 vCPU-minutes."]}}